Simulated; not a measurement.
{"step": "CH3* + O* → CH2* + OH*", "face": "Mo(110)", "about": "Part of a network of reactions for the thermal atomic layer deposition of Mo on itself. The slab was cut from the crystal at rev-vdW-DF2's lattice (a = 3.149 Å), and is 6.7 Å thick, with its lowest 50% of atoms held. In rev-vdW-DF2's tests of this slab with Cl, CO and an adatom, a finer k-mesh than the energies' moved an energy of adsorption by up to 0.03 eV (1.5%), a wider cell (where the site was the same) by 0.02 eV (0.8%), and more held layers by 0.02 eV (0.9%), where the percentages are of those energies' mean size. ", "method": "Plane-wave PAW DFT in our DFT code. rev-vdW-DF2 made the structures and vibrations, from starts that learned potentials proposed, and r²SCAN+rVV10, optB88-vdW and RPBE are single points on those structures. optB88-vdW is close kin to rev-vdW-DF2, so their agreement shows little, and RPBE has no dispersion, so it binds large fragments too weakly. A star marks what is adsorbed. Each fragment is alone in its cell on a clean face, where a film that grows is crowded and rough. Energies are electronic, with no zero-point energy unless they say so. The slab is Mo64, with its lowest 32 atoms held, in a cell of 1.12 nm² by 22.5 Å, with a dipole correction. Its k-mesh is 2×2 shifted for structures and 3×3 for energies, which are extrapolated from a Gaussian smearing of 0.2 eV. Each energy had a search for lower electronic states. rev-vdW-DF2's also tested for a magnet, and the other methods have spin only where it found one. Wavenumbers are with the slab held still, so by the reduced mass the stretch of a bond to one of its atoms is too low, by up to about half where that atom is much the lighter. Reactants and products are each at their lowest found, and apart, from runs that aren't among those timed here. Atoms count as bonded within 1.22 times the sum of their covalent radii plus 0.1 Å, and hollows of different stacking aren't told apart.", "search": "The learned potential PET-MAD began 18 scans and 40 guesses with the bonds half made, and refined the lowest, which it also tried at 24 other places. Another learned potential climbed from 32 copies of the lowest tops. DFT tried 2 of the lowest paths, and a lower one may exist. Moves between sites and conformers are taken to be faster than the step. One calculator jumped between all these structures, which is the likely cause of any warning on its trajectory's energy.", "known_errors": ["Against 15 barriers of small molecules on Ru, Rh, Ir and NiAl, derived from measurements (three are those of functionals that match molecular beams, one of them RPBE), the mean absolute error was 0.41 eV (46% of the mean size) in rev-vdW-DF2, 0.50 (55%) in r²SCAN+rVV10, 0.35 (39%) in optB88-vdW and 0.16 (18%) in RPBE. On average rev-vdW-DF2 put the 7 from the gas 0.56 eV (77%) too low, the 5 splittings on the surface 0.29 eV (31%) too low and the 3 recombinations 0.28 eV (22%) too high. In rev-vdW-DF2, 29 differences between them of over 0.2 eV (0.87 on average) were 58% off, and 86% had the right sign. So rev-vdW-DF2 missed our pass mark (0.2 eV and 25%, with differences under 50% off and 85% right in sign). RPBE met it. Trends between faces are barely tested. No measured case had a halogen, a precursor or a large ligand, or was on Mo or a silicide.", "A random 162 steps were searched again on PET-MAD alone, about three times as hard and from another seed. In rev-vdW-DF2 its top was over 0.1 eV lower (about 14% of a typical barrier) in 24, and that much higher in 11. Only 10 of the lower ones were converged saddles that lead to the products, and those were at most 0.5 eV lower.", "As a test of the program alone, VASP made r²SCAN+rVV10 single points on the same structures for 1099 steps of smaller fragments without spin. Its barriers differed from our DFT code's by a mean 0.004 eV (0.6% of their mean size), and by at most 0.03."], "outcome": "The top is a saddle that was converged on DFT's forces, with a negative curvature along its mode. DFT relaxations from its two sides gave the structures before and after it. Those could stop at 0.05 eV/Å, so either may be a shelf and no true minimum.", "top_above_the_reactants_eV": {"rev-vdW-DF2": 1.38, "r²SCAN+rVV10": 1.44, "optB88-vdW": 1.45, "RPBE": 1.44, "range": "0.07 eV, 5% of their mean size (0.07 eV without RPBE)"}, "reaction_energy_eV": {"rev-vdW-DF2": 0.88, "r²SCAN+rVV10": 0.85, "optB88-vdW": 0.91, "RPBE": 0.91, "range": "0.06 eV, 7% of their mean size (0.06 eV without RPBE)", "signs": "agree"}, "rates": {"about": "By transition-state theory, at kT/h over the highest in free energy of the top and the two sides, with no tunnelling, diffusion or count of equivalent paths. Where two fragments meet, a constant is per site, and is to be multiplied by both coverages. The adsorbate's atoms vibrate harmonically on a rigid slab, with imaginary modes and those under 50 cm⁻¹ raised to that, which understates the entropy of what is loosely bound.", "°C": [200, 300, 400], "forward": {"rev-vdW-DF2_zero_point_change_to_the_top_eV": -0.13, "rev-vdW-DF2_prefactor_over_the_top_at_300_°C_per_s": "6.7e+12", "log10_rate_constant_per_s": {"rev-vdW-DF2": [-0.5, 1.8, 3.5], "r²SCAN+rVV10": [-1.2, 1.3, 3.1], "optB88-vdW": [-1.3, 1.2, 3.0], "RPBE": [-1.2, 1.3, 3.1], "range": [0.8, 0.6, 0.5], "range_without_RPBE": [0.8, 0.6, 0.5]}}, "backward": {"rev-vdW-DF2_zero_point_change_to_the_top_eV": -0.09, "rev-vdW-DF2_prefactor_over_the_top_at_300_°C_per_s": "1.4e+12", "log10_rate_constant_per_s": {"rev-vdW-DF2": [7.8, 8.5, 9.1], "r²SCAN+rVV10": [6.9, 7.8, 8.4], "optB88-vdW": [7.4, 8.2, 8.8], "RPBE": [7.4, 8.2, 8.8], "range": [0.9, 0.7, 0.7], "range_without_RPBE": [0.9, 0.7, 0.7]}}}, "in_rev-vdW-DF2": {"apart": {"CH3*": "C to 3 Mo", "O*": "O to 3 Mo", "CH2*": "C to 3 Mo; H to 1 Mo", "OH*": "O to 3 Mo"}, "along_the_path": {"before": {"eV_against_the_top_on_the_structures_mesh": -1.32, "parting_C1–H3_Å": 1.11, "forming_H3–O5_Å": 2.48, "bonded": "C to 3 Mo; O to 3 Mo"}, "top": {"eV_against_the_top_on_the_structures_mesh": 0.0, "parting_C1–H3_Å": 1.57, "forming_H3–O5_Å": 1.21, "bonded": "C to 3 Mo; H to 1 Mo (×2); O to 3 Mo"}, "after": {"eV_against_the_top_on_the_structures_mesh": -0.56, "parting_C1–H3_Å": 3.44, "forming_H3–O5_Å": 0.97, "bonded": "C to 3 Mo; H to 1 Mo; O to 3 Mo"}}, "at_the_top": {"bonds_to_the_slab_Å": {"C1–Mo(s)": [2.18, 2.33, 2.34], "H2–Mo(s)": [2.07], "H3–Mo(s)": [1.99], "O5–Mo(s)": [2.1, 2.11, 2.24]}, "own_bonds_Å": {"C1–H2": 1.15, "C1–H4": 1.11, "H3–O5": 1.21}, "bader_charge_e": -1.48, "bader_charges_e": {"C1": -0.81, "H2": -0.03, "H3": 0.41, "H4": 0.06, "O5": -1.11}, "work_function_eV": {"clean": 4.84, "with_it": 4.64}, "d_band_centre_of_the_bonded_atoms_when_clean_eV": -0.21, "largest_move_of_a_slab_atom_Å": 0.15, "wavenumbers_cm-1": "1384i 260 287 316 389 422 461 517 568 743 1081 1353 1468 2466 2935", "structure_Å": "C1 0.00 0.00 1.60; H2 0.98 0.45 2.00; H3 -0.61 1.43 1.81; H4 -0.30 -0.67 2.43; O5 -0.85 2.54 1.39; Mo(s) -0.31 -1.73 0.06; Mo(s) -1.32 0.80 0.06; Mo(s) 1.58 0.68 0.03; Mo(s) -2.24 3.41 0.05; Mo(s) 0.58 3.32 0.07"}}, "run_times": ["a search for a fragment's poses with the learned potential PET-MAD (68 atoms): 51 s on 16 vCPUs (AMD EPYC).", "a search for a step's saddles with the learned potential PET-MAD (69 atoms): 681 s on 16 vCPUs (AMD EPYC).", "rev-vdW-DF2 search for a saddle and its ends in our DFT code, with the learned potential PET-MAD choosing the steps (69 atoms): 526 s on 16 vCPUs (AMD EPYC).", "rev-vdW-DF2 relaxation of a slab in our DFT code (64 atoms): 29 s on 16 vCPUs (AMD EPYC).", "rev-vdW-DF2 single point on a slab in our DFT code, with a search for lower electronic states, 3 runs (64 to 69 atoms): 19 to 242 s each on 16 vCPUs (AMD EPYC).", "r²SCAN+rVV10 single point on a slab in our DFT code, with a search for lower electronic states, 2 runs (64 to 69 atoms): 123 to 144 s each on 16 vCPUs (AMD EPYC).", "optB88-vdW single point on a slab in our DFT code, with a search for lower electronic states, 2 runs (64 to 69 atoms): 37 to 56 s each on 16 vCPUs (AMD EPYC).", "RPBE single point on a slab in our DFT code, with a search for lower electronic states, 2 runs (64 to 69 atoms): 32 to 41 s each on 16 vCPUs (AMD EPYC).", "searches for saddles and their ends with a learned potential, and not DFT (69 atoms): 16 s on one shared H100.", "rev-vdW-DF2 force constants of an adsorbate by finite differences in our DFT code (69 atoms): 444 s on 16 vCPUs (AMD EPYC)."]}